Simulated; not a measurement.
{"formula": "La2Ni4InGa3", "space_group": "P-4m2", "property": "relaxed structure and formation energy", "method": {"name": "r²SCAN", "program": "dft", "known_error": "On alloys and other crystals with few anions or none in our tests, it missed measured formation enthalpies by 0.05 eV per atom and volumes by 1.5% on average. Its competing phases and elements may have used any of our builds. Put on one zero, their energies agreed within 0.13 meV per atom in nine of ten, but about one magnetic run in fifty ended in another state."}, "notes": ["A learned potential took the relaxation's first steps, and DFT finished it. No distortion of lower symmetry was looked for, except any that an order of spins or orbitals brings, so the crystal may be unstable against one.", "The hull is built from a list of measured and predicted phases of these elements, in the same method. Most of those were relaxed by a learned potential and then loosely by DFT, which in a few left the potential's cell as it was.", "In our tests the cohesive energies of 22 transition metals missed by 0.4 eV per atom on average, and a compound carries its elements' errors in proportion.", "The states at the Fermi level are averaged over about 0.1 eV.", "A label such as Ni1 counts that element's sites, in the structure's order.", "Our list of phases has no other structure of this formula, so none was compared."], "structure": {"cell": {"a": 4.297, "c": 9.795}, "sites": [["La", "2g", 0, 0.5, 0.2365], ["Ni", "1a", 0, 0, 0], ["Ni", "1b", 0.5, 0.5, 0], ["Ni", "2g", 0, 0.5, 0.6428], ["In", "1c", 0.5, 0.5, 0.5], ["Ga", "1d", 0, 0, 0.5], ["Ga", "2g", 0, 0.5, 0.8871]], "relaxed_in": "r²SCAN", "before_relaxation": {"source": "a calculated one from the Alexandria database", "space_group": "P-4m2", "cell": {"a": 4.346, "c": 9.798}, "sites": [["La", "2g", 0, 0.5, 0.2355], ["Ni", "1a", 0, 0, 0], ["Ni", "1b", 0.5, 0.5, 0], ["Ni", "2g", 0, 0.5, 0.6432], ["In", "1c", 0.5, 0.5, 0.5], ["Ga", "1d", 0, 0, 0.5], ["Ga", "2g", 0, 0.5, 0.8882]]}}, "values": {"formation_energy_eV_per_atom": -0.517, "energy_above_hull_meV_per_atom": 34, "cohesive_energy_eV_per_atom": 4.26, "band_gap_eV": 0.0, "states_at_fermi_level_per_eV_per_atom": 0.69, "unenhanced_sommerfeld_coefficient_mJ_per_K2_per_mol_of_atoms": 1.63, "density_g_per_cm3": 7.68, "volume_Å3_per_atom": 18.08, "magnetic_order": "none", "dimensions_of_bonding": 3, "is_polar": false, "nearest_neighbours_Å": {"Ni–Ga": 2.39, "Ni–In": 2.56, "La–Ni": 3.16}, "neighbours": {"La": "8 Ni (4 at 3.16 and 4 at 3.26 Å), 7 Ga (4 at 3.27, 2 at 3.36 and 1 at 3.42 Å) and 2 In at 3.36 Å", "Ni1 and Ni2": "4 Ga at 2.42 Å, 4 Ni at 3.04 Å and 4 La at 3.16 Å", "Ni3": "3 Ga (1 at 2.39 and 2 at 2.56 Å), 2 In at 2.56 Å and 4 La at 3.26 Å", "In": "4 Ni at 2.56 Å, 4 Ga at 3.04 Å and 4 La at 3.36 Å [distorted cuboctahedron]", "Ga1": "4 Ni at 2.56 Å, 4 In at 3.04 Å and 4 La at 3.36 Å [distorted cuboctahedron]", "Ga2": "5 Ni (1 at 2.39 and 4 at 2.42 Å) and 5 La (4 at 3.27 and 1 at 3.42 Å)"}, "shortest_distances_of_other_pairs_Å": {"Ga–Ga": 3.76}, "lowest_mixture_of_other_formulas": [{"formula": "LaNi2Ga3", "space_group": "Cmcm", "share_of_atoms": 0.48, "formation_energy_eV_per_atom": -0.612, "structure_is_by_analogy": true}, {"formula": "LaNi4Ga", "space_group": "Cmmm", "share_of_atoms": 0.36, "formation_energy_eV_per_atom": -0.408, "structure_is_by_analogy": true}, {"formula": "La3In5", "space_group": "Cmcm", "share_of_atoms": 0.16, "formation_energy_eV_per_atom": -0.686, "structure_is_by_analogy": true}], "energy_above_that_mixture_meV_per_atom": 34}, "notes_on_the_results": {"notes": ["The formation energy is relative to double hcp La, ferromagnetic fcc Ni, tetragonal In and α-Ga.", "No lower state came from starting with parallel or opposed spins."]}, "run_times": {"relaxation_and_ground_state": ["The learned potential PET-OMat, first guess at the structure, which DFT may not use (10 atoms): 7 s on 4 vCPUs (AMD EPYC).", "r²SCAN single point, 19 runs (10 atoms): from 12 s (192 k-points, light settings) to 69 s (192 k-points, spin-polarised, light settings) on 4 vCPUs, summing to 8.9 min.", "r²SCAN single point, 2 runs (20 atoms, spin-polarised, light settings): 13 s (98 k-points) and 27 s (128 k-points) on 16 vCPUs.", "r²SCAN relaxation (10 atoms, 216 k-points, 5 steps): 30 s on 4 vCPUs (Intel Xeon).", "r²SCAN relaxation (10 atoms, 486 k-points, 5 steps): 14 s on 16 vCPUs (AMD EPYC).", "r²SCAN single point with band energies (10 atoms, 256 k-points, bands at 126 k-points): 10 s on 16 vCPUs (AMD EPYC).", "Together these used 55 vCPU-minutes."]}}